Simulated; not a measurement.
{"formula": "Zr6FeAl2H10", "space_group": "P-62c", "property": "altermagnetism and spin splitting", "method": {"name": "r²SCAN", "program": "dft", "known_error": "Its classing of a given order agreed with a second analysis for all 137 antiferromagnets in our tests, and r²SCAN overstated the largest splitting by 40% in the one metal that we set against photoemission (Yang et al., arXiv:2405.12575)."}, "notes": ["The remaining notes are on the crystal's structure and ground state.", "r²SCAN can give a metal moments that are too large, or that the real one lacks, and can choose the wrong order."], "values": {"is_altermagnet": true, "largest_spin_moment_within_a_sphere_μB": 1.58, "wave_type": "i", "mean_splitting_in_the_top_1_eV_of_filled_states_eV": 0.013, "mean_splitting_in_the_bottom_1_eV_of_empty_states_eV": 0.013, "largest_splitting_in_those_filled_states_eV": 0.099, "largest_spin_polarisation_of_a_current_percent": 0, "is_clearly_below_other_sorts_of_order": false, "best_other_order_less_best_altermagnet_meV_per_magnetic_atom": 0.7}, "structure": {"cell": {"a": 8.115, "c": 7.104}, "sites": [["Zr", "6g", 0.2606, 0, 0], ["Zr", "6h", 0.049, 0.6235, 0.25], ["Fe", "2b", 0, 0, 0.25], ["Al", "4f", "1/3", "2/3", 0.5534], ["H", "2a", 0, 0, 0], ["H", "6g", 0.7184, 0, 0], ["H", "6h", 0.1167, 0.4089, 0.25], ["H", "6h", 0.2402, 0.1198, 0.25]], "relaxed_in": "r²SCAN", "starting_structure": "a calculated one from the Materials Cloud three-dimensional crystals database, as copied in the data set Massive Atomic Diversity"}, "ground_state": {"method": "r²SCAN", "program": "dft", "energy_above_hull_meV_per_atom": 130, "magnetic_order": "antiferromagnetic"}, "notes_on_the_results": {"notes": ["In the calculated order, spins are opposed in all of the Fe–Fe pairs at 3.55 Å. The real crystal's pattern can be another.", "It is an altermagnet, of i-wave type. No translation or inversion takes one spin's atoms to the other's, but a twofold rotation does. So the two spins' bands are split, with a sign that changes across six surfaces through Γ. Of the orders that were searched, the best that isn't an altermagnet lies within 4 meV per Fe of it, which is too close to rank. That compares the best order of each sort on the structure and k-points of the search's rougher runs, and so leaves out what each gains by relaxing. The two oppose about the same shares of the near pairs of spins, so a list of orders by those shares may show them as one. An order that alternates from cell to cell is no altermagnet. For each of the 3 distinct ways to double the cell, the one that is most like this order was also run, with no atom moved from this order's own relaxed structure. The lowest of those, which alternates across the (100) planes, lies within 4 meV per Fe of it, which is too close to rank. The energy that is given for the best other order counts the lowest of the doubled cells too.", "The splittings leave out spin–orbit coupling, and are between each band and the same band of the other spin at its k-point. A mean splitting is over a mesh of 251 k-points that is skewed to keep off the planes where symmetry allows no splitting. The largest splitting found in the top 1 eV of the filled states is 0.099 eV, between −0.50 and −0.41 eV from the Fermi level, at a point near k = (0.26, 0.12, 0.28). Bands are paired in order of energy, which understates a splitting where they cross. By its symmetry, a current is unpolarised in every direction. Here k is in the reciprocal axes of the conventional cell."]}, "run_times": {"this_property": ["r²SCAN single point with band energies (38 atoms, 252 k-points, bands at 125 k-points, spin-polarised): 1.9 min on 16 vCPUs (AMD EPYC).", "r²SCAN single point, 4 runs (spin-polarised): from 48 s (38 atoms, 6×6×6 k-mesh) to 2.9 min (76 atoms, 108 k-points) on 16 vCPUs (AMD EPYC), summing to 7.1 min.", "Together these used 2.4 vCPU-hours."]}}